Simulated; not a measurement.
{"material": "amorphous SiO₂/largely crystalline HfO₂ with an oxide layer of Al, at 3.6×10¹⁴ cations/cm²", "family": "thinner and thicker dipole layers between amorphous silica and largely crystalline hafnia", "design": {"dopant": "Al", "codopant": null, "share": 50, "cations": 4}, "added_cations_1e14_per_cm2": {"Al": 3.63}, "method": "Learned potentials made this structure. NEP89 quenched the two films, and PET-MAD relaxed them, and then, with every mass set to 25 u, melted the middle of the stack at 5000 K, held it at 3200 K for 4.5 ps, cooled it to 1400 K in 9 ps and then to 100 K, and relaxed it. r²SCAN at 500 eV (PAW, Γ point, dipole correction) then relaxed it for up to 12 steps, towards 0.12 eV/Å. Atoms tagged 0 stayed where the potentials put them, and those tagged 2 moved as one body. The undoped stacks' and crystalline oxides' values were calculated beforehand in the DFT code, with the same PAW files. A threshold shift is the vacuum step of a blank, which is the same stack with a layer of HfO₂, less this stack's. The blank's layer has as many cations as this one. What HSE06 adds to the blank is taken from a blank with eight. No cell was tested for whether bonds still join the silica to the hafnia.", "check_against_measurements": "At this dose the method failed its check. With La, Al and Y, mean shifts from the blank were 0.165 V off, where predicting no shift gives 0.166, though the three came out in the measured order. From the stack with no layer, which wasn't the check's zero, they were 0.05 V off. The measured values were interpolated or scaled from other doses, and the other elements and quantities are unchecked at this one. Measured with Al alone, in other stacks: +40 mV for each 10¹⁴/cm² (Suarez-Segovia et al., IEEE Electron Device Letters), and +0.12 V for 0.56 nm of its oxide (Zheng et al., IEEE Transactions on Electron Devices, 2022).", "limits": "There is no silicon channel, gate metal or fixed charge, and the layer was put at the interface by hand. The potentials have no explicit long-range electrostatics. PET-MAD's energies favour large dipoles more than r²SCAN's do, so it probably exaggerates differences between layers. The slab's free faces can set its gap. The melt's height is fixed by an assumed volume for each oxide, which the added thickness mostly repeats.", "note": "This is one small glass. Its step scatters from glass to glass by 0.6 to 1.2 V, depending on the layer, so only the mean of many is a prediction. A state's shares are as the DFT code divides it among the atoms, and another division would give other shares.", "zero_of_the_shifts": "The blank only adds HfO₂ to HfO₂, which should shift nothing, yet its vacuum step lies 0.21 ± 0.05 V from that of the stack with no layer, for an unknown cause. So the zero of these shifts is unsure by about that much, and those from the blank were mostly more negative than the measured ones.", "threshold_shift_of_all_cells_V": {"mean": 0.254, "standard_error": 0.081, "cells": 128, "mean_from_the_stack_with_no_layer": 0.468}, "r2SCAN": {"vacuum_step_hafnia_less_silica_eV": -0.921, "slab_gap_eV": 3.901, "highest_filled_state_shares": {"Si": 0.0, "O": 0.95, "Hf": 0.05, "Al": 0.0}, "lowest_empty_state_shares": {"Si": 0.0, "O": 0.48, "Hf": 0.5, "Al": 0.01}, "threshold_shift_V": -0.665, "largest_force_left_eV_per_angstrom": 0.037, "dopants": {"Al": {"effective_coordination_number": 3.99, "oxygen_bond_angstrom": 1.766, "share_of_its_oxygens_on_Si": 0.35, "share_of_its_oxygens_on_Hf": 0.65}}, "Si_O_Si_bridges": 41, "oxygens_on_one_Si": 14, "O_O_bonds": 0}, "structure_from_the_learned_potentials": {"cell_angstrom": [10.5, 10.5, 27.0], "elements": "Si Si Si Si O Si O O O O O O O O Si O Si O O O O Si Si O Si O Si Si O Si O Si O O Si O O Si Si O Si O O O Si O Si O O O O O O O O Si O O O Si O O O O O O Si O O O Si O O O O Hf Hf Hf O O Hf O Hf O Hf O O Hf O O Hf Hf O O Hf Hf O O Hf Hf O O O O Hf O O Hf O Hf O O Hf O O O O O O O Hf O O O O Hf Hf O O O O O Hf Hf O O O O O O O O Hf Hf O O O O O Al O Al Al Al", "tags": "1011010101001010100110011001000000101001000111001101111100101101010111101222222221111221111221211111112211122121212122121112112122111222121222221111111111", "positions_angstrom": [[5.183, 8.776, 11.422], [0.029, 0.477, 6.01], [2.657, 2.104, 12.259], [1.325, 1.139, 9.638], [0.359, 4.674, 5.37], [9.172, 2.428, 10.722], [9.82, 3.483, 7.392], [8.33, 1.185, 11.327], [0.684, 6.24, 7.58], [6.691, 9.393, 11.369], [0.181, 1.954, 5.358], [3.672, 9.9, 7.662], [10.347, 7.605, 9.736], [10.15, 7.222, 5.381], [4.856, 3.922, 9.321], [7.643, 7.976, 5.459], [10.293, 6.184, 8.976], [6.54, 6.491, 7.257], [8.519, 3.264, 5.09], [4.305, 9.66, 10.357], [0.446, 5.598, 12.85], [5.299, 6.483, 8.269], [2.772, 0.63, 7.06], [1.655, 3.219, 12.731], [8.155, 10.072, 11.179], [7.267, 3.893, 7.312], [9.726, 9.904, 8.53], [3.286, 1.616, 14.97], [4.418, 3.445, 7.761], [9.18, 8.419, 5.886], [9.658, 9.838, 5.21], [4.358, 3.107, 6.19], [4.987, 6.878, 5.178], [2.139, 1.494, 8.288], [7.287, 5.673, 12.817], [1.559, 10.446, 6.218], [4.921, 7.151, 11.25], [0.732, 6.16, 5.95], [6.57, 6.749, 5.669], [5.204, 8.008, 8.762], [3.713, 6.039, 5.841], [9.44, 8.628, 7.505], [3.912, 6.239, 7.445], [3.268, 3.217, 14.964], [3.881, 8.925, 8.953], [1.597, 8.719, 11.949], [8.556, 4.02, 8.267], [9.779, 0.637, 7.454], [4.618, 9.15, 12.887], [8.51, 5.777, 11.763], [2.232, 6.563, 5.448], [0.005, 1.96, 9.93], [5.748, 5.286, 9.223], [8.996, 9.392, 12.389], [8.298, 3.167, 9.594], [9.999, 5.035, 11.699], [7.074, 5.351, 5.019], [8.817, 5.601, 8.59], [9.553, 3.458, 11.884], [9.993, 3.36, 5.781], [0.204, 5.154, 10.211], [2.262, 1.219, 10.946], [3.708, 4.437, 5.493], [0.692, 10.067, 9.42], [3.584, 1.677, 6.102], [6.879, 7.167, 13.284], [7.146, 3.866, 5.687], [5.639, 2.807, 10.159], [2.567, 8.083, 9.258], [8.582, 9.86, 9.632], [4.392, 5.65, 11.678], [5.812, 2.971, 5.457], [0.543, 4.435, 15.435], [0.63, 6.643, 21.928], [7.634, 6.642, 21.921], [4.133, 0.024, 20.451], [5.882, 2.688, 21.551], [7.633, 0.026, 20.452], [5.882, 4.159, 20.159], [9.385, 6.687, 19.966], [9.382, 2.688, 21.558], [7.368, 10.116, 15.094], [2.758, 9.363, 13.338], [5.761, 8.984, 16.733], [6.686, 1.561, 14.969], [5.884, 6.686, 19.966], [9.383, 4.159, 20.167], [1.848, 4.767, 14.02], [2.604, 0.946, 13.547], [0.926, 5.24, 18.307], [5.658, 7.193, 17.916], [7.633, 5.274, 20.448], [7.629, 3.836, 21.979], [0.882, 7.832, 17.35], [0.633, 5.276, 20.454], [9.428, 1.028, 17.766], [2.392, 0.878, 16.097], [3.789, 8.044, 17.831], [8.068, 8.594, 13.947], [2.168, 1.672, 17.976], [4.213, 5.582, 18.308], [9.032, 5.287, 17.124], [2.379, 1.439, 19.969], [2.382, 9.412, 20.167], [7.634, 4.381, 15.975], [0.654, 0.242, 18.376], [4.717, 0.836, 15.221], [0.631, 0.026, 20.454], [5.884, 1.436, 19.968], [4.311, 4.369, 16.562], [2.379, 6.69, 19.97], [7.734, 4.822, 14.11], [4.133, 5.274, 20.45], [8.28, 2.344, 16.151], [4.134, 6.641, 21.924], [3.816, 4.646, 10.477], [9.382, 9.41, 20.162], [4.133, 3.833, 21.977], [4.174, 2.482, 12.374], [5.883, 9.408, 20.162], [3.879, 9.683, 16.637], [6.151, 5.675, 16.667], [2.782, 8.813, 15.169], [0.632, 1.393, 21.929], [0.272, 2.632, 17.588], [9.494, 7.531, 17.114], [2.382, 2.688, 21.554], [9.09, 7.534, 15.183], [7.631, 9.084, 21.979], [0.629, 9.086, 21.98], [7.57, 0.332, 18.271], [3.741, 0.264, 18.266], [2.328, 6.595, 17.747], [2.381, 7.938, 21.555], [4.133, 9.083, 21.978], [0.633, 3.836, 21.981], [9.242, 9.637, 16.867], [7.633, 1.393, 21.928], [3.46, 3.105, 17.712], [4.132, 1.391, 21.923], [2.383, 4.16, 20.165], [9.382, 1.439, 19.972], [5.883, 7.936, 21.551], [9.382, 7.937, 21.552], [3.419, 5.681, 12.932], [7.617, 7.883, 17.906], [6.702, 2.201, 13.18], [2.903, 5.685, 15.964], [5.906, 3.25, 15.859], [7.429, 9.54, 17.063], [5.91, 4.863, 12.163], [5.75, 2.938, 11.908], [0.088, 4.315, 17.082], [1.243, 8.437, 10.29]]}, "structure_after_r2SCAN": {"cell_angstrom": [10.5, 10.5, 27.0], "elements": "Si Si Si Si O Si O O O O O O O O Si O Si O O O O Si Si O Si O Si Si O Si O Si O O Si O O Si Si O Si O O O Si O Si O O O O O O O O Si O O O Si O O O O O O Si O O O Si O O O O Hf Hf Hf O O Hf O Hf O Hf O O Hf O O Hf Hf O O Hf Hf O O Hf Hf O O O O Hf O O Hf O Hf O O Hf O O O O O O O Hf O O O O Hf Hf O O O O O Hf Hf O O O O O O O O Hf Hf O O O O O Al O Al Al Al", "tags": "1011010101001010100110011001000000101001000111001101111100101101010111101222222221111221111221211111112211122121212122121112112122111222121222221111111111", "positions_angstrom": [[5.13, 8.751, 11.424], [0.029, 0.477, 6.01], [2.551, 2.128, 12.193], [1.286, 1.13, 9.609], [0.359, 4.674, 5.37], [9.12, 2.405, 10.709], [9.82, 3.483, 7.392], [8.26, 1.171, 11.299], [0.684, 6.24, 7.58], [6.653, 9.355, 11.362], [0.181, 1.954, 5.358], [3.672, 9.9, 7.662], [10.33, 7.583, 9.717], [10.15, 7.222, 5.381], [4.835, 3.93, 9.303], [7.643, 7.976, 5.459], [10.292, 6.163, 8.969], [6.54, 6.491, 7.257], [8.519, 3.264, 5.09], [4.278, 9.654, 10.35], [0.291, 5.655, 12.806], [5.299, 6.483, 8.269], [2.772, 0.63, 7.06], [1.544, 3.27, 12.573], [8.115, 10.058, 11.163], [7.267, 3.893, 7.312], [9.726, 9.904, 8.53], [3.014, 1.581, 14.904], [4.418, 3.445, 7.761], [9.18, 8.419, 5.886], [9.658, 9.838, 5.21], [4.358, 3.107, 6.19], [4.987, 6.878, 5.178], [2.139, 1.494, 8.288], [7.174, 5.642, 12.716], [1.559, 10.446, 6.218], [4.81, 7.142, 11.222], [0.732, 6.16, 5.95], [6.57, 6.749, 5.669], [5.208, 8.013, 8.751], [3.713, 6.039, 5.841], [9.44, 8.628, 7.505], [3.912, 6.239, 7.445], [3.022, 3.177, 14.857], [3.878, 8.916, 8.942], [1.542, 8.673, 11.883], [8.556, 4.02, 8.267], [9.779, 0.637, 7.454], [4.568, 9.157, 12.88], [8.392, 5.72, 11.654], [2.232, 6.563, 5.448], [-0.047, 1.924, 9.919], [5.748, 5.284, 9.22], [8.95, 9.386, 12.379], [8.267, 3.154, 9.574], [9.901, 5.018, 11.651], [7.074, 5.351, 5.019], [8.817, 5.601, 8.59], [9.481, 3.439, 11.871], [9.993, 3.36, 5.781], [0.172, 5.114, 10.193], [2.218, 1.184, 10.908], [3.708, 4.437, 5.493], [0.692, 10.048, 9.382], [3.584, 1.677, 6.102], [6.75, 7.135, 13.154], [7.146, 3.866, 5.687], [5.59, 2.792, 10.131], [2.567, 8.064, 9.219], [8.58, 9.84, 9.628], [4.291, 5.63, 11.638], [5.812, 2.971, 5.457], [0.327, 4.346, 15.311], [0.238, 6.61, 21.777], [7.242, 6.61, 21.77], [3.741, -0.009, 20.299], [5.491, 2.656, 21.4], [7.241, -0.007, 20.301], [5.491, 4.126, 20.007], [8.993, 6.655, 19.814], [8.99, 2.655, 21.406], [7.087, 10.029, 15.014], [2.671, 9.386, 13.235], [5.417, 8.94, 16.623], [6.404, 1.479, 14.91], [5.492, 6.654, 19.814], [8.992, 4.127, 20.015], [1.67, 4.771, 13.951], [2.419, 0.96, 13.447], [0.551, 5.228, 18.148], [5.316, 7.142, 17.771], [7.242, 5.241, 20.296], [7.237, 3.803, 21.827], [0.582, 7.818, 17.2], [0.241, 5.243, 20.302], [9.059, 0.988, 17.636], [2.056, 0.84, 15.965], [3.44, 7.995, 17.718], [7.892, 8.578, 13.855], [1.793, 1.64, 17.837], [3.858, 5.533, 18.166], [8.711, 5.216, 16.979], [1.988, 1.407, 19.817], [1.99, 9.379, 20.016], [7.319, 4.321, 15.855], [0.289, 0.207, 18.231], [4.426, 0.781, 15.165], [0.239, -0.007, 20.302], [5.493, 1.404, 19.816], [4.014, 4.312, 16.446], [1.987, 6.658, 19.818], [7.573, 4.782, 14.014], [3.741, 5.242, 20.298], [7.973, 2.282, 16.059], [3.743, 6.608, 21.772], [3.751, 4.656, 10.397], [8.99, 9.378, 20.01], [3.742, 3.801, 21.825], [4.067, 2.491, 12.322], [5.492, 9.376, 20.01], [3.546, 9.633, 16.551], [5.84, 5.61, 16.545], [2.538, 8.774, 15.019], [0.24, 1.361, 21.777], [-0.085, 2.597, 17.472], [9.19, 7.48, 17.041], [1.991, 2.655, 21.402], [8.836, 7.483, 15.101], [7.239, 9.052, 21.827], [0.238, 9.053, 21.828], [7.192, 0.282, 18.114], [3.373, 0.241, 18.147], [1.989, 6.544, 17.603], [1.99, 7.906, 21.404], [3.742, 9.05, 21.826], [0.241, 3.804, 21.83], [8.911, 9.557, 16.796], [7.241, 1.361, 21.776], [3.093, 3.068, 17.567], [3.74, 1.359, 21.771], [1.991, 4.128, 20.013], [8.99, 1.406, 19.82], [5.491, 7.904, 21.4], [8.99, 7.905, 21.4], [3.316, 5.637, 12.886], [7.265, 7.808, 17.768], [6.565, 2.125, 13.138], [2.636, 5.66, 15.811], [5.602, 3.185, 15.742], [7.098, 9.46, 16.935], [5.798, 4.835, 12.098], [5.65, 2.907, 11.874], [-0.236, 4.258, 16.922], [1.233, 8.407, 10.229]]}, "run_times": ["melt and quench of 2 cells with the learned potential PET-MAD, 64 runs (154 atoms): 1,910 to 7,190 s each on 4 vCPUs (AMD EPYC, Intel Xeon).", "r²SCAN relaxation, 128 runs (154 atoms): 103 to 840 s each on 16 vCPUs (AMD EPYC, Intel Xeon).", "HSE06 single point, 4 runs (154 atoms): 361 to 595 s each on 16 vCPUs (AMD EPYC)."]}